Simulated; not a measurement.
{"material": "amorphous SiO₂/largely crystalline HfO₂ with an oxide layer of 50% Pa and 50% Ta, at 3.6×10¹⁴ cations/cm²", "family": "thinner and thicker dipole layers between amorphous silica and largely crystalline hafnia", "design": {"dopant": "Ta", "codopant": "Pa", "share": 50, "cations": 4}, "added_cations_1e14_per_cm2": {"Pa": 1.81, "Ta": 1.81}, "method": "Learned potentials made this structure. NEP89 quenched the two films, and PET-MAD relaxed them, and then, with every mass set to 25 u, melted the middle of the stack at 5000 K, held it at 3200 K for 4.5 ps, cooled it to 1400 K in 9 ps and then to 100 K, and relaxed it. r²SCAN at 500 eV (PAW, Γ point, dipole correction) then relaxed it for up to 12 steps, towards 0.12 eV/Å. Atoms tagged 0 stayed where the potentials put them, and those tagged 2 moved as one body. The undoped stacks' and crystalline oxides' values were calculated beforehand in the DFT code, with the same PAW files. A threshold shift is the vacuum step of a blank, which is the same stack with a layer of HfO₂, less this stack's. The blank's layer has as many cations as this one. What HSE06 adds to the blank is taken from a blank with eight. No cell was tested for whether bonds still join the silica to the hafnia.", "check_against_measurements": "At this dose the method failed its check. With La, Al and Y, mean shifts from the blank were 0.165 V off, where predicting no shift gives 0.166, though the three came out in the measured order. From the stack with no layer, which wasn't the check's zero, they were 0.05 V off. The measured values were interpolated or scaled from other doses, and the other elements and quantities are unchecked at this one. No measured shift was compared for Pa. Measured with Ta alone, in other stacks: about +0.1 V from a cap of unknown dose (Sato et al., VLSI Symposium 2008).", "limits": "There is no silicon channel, gate metal or fixed charge, and the layer was put at the interface by hand. The potentials have no explicit long-range electrostatics. PET-MAD's energies favour large dipoles more than r²SCAN's do, so it probably exaggerates differences between layers. The slab's free faces can set its gap. The melt's height is fixed by an assumed volume for each oxide, which the added thickness mostly repeats.", "note": "This is one small glass. Its step scatters from glass to glass by 0.6 to 1.2 V, depending on the layer, so only the mean of many is a prediction. A state's shares are as the DFT code divides it among the atoms, and another division would give other shares.", "zero_of_the_shifts": "The blank only adds HfO₂ to HfO₂, which should shift nothing, yet its vacuum step lies 0.21 ± 0.05 V from that of the stack with no layer, for an unknown cause. So the zero of these shifts is unsure by about that much, and those from the blank were mostly more negative than the measured ones.", "threshold_shift_of_all_cells_V": {"mean": -0.216, "standard_error": 0.064, "cells": 125, "mean_from_the_stack_with_no_layer": -0.003}, "r2SCAN": {"vacuum_step_hafnia_less_silica_eV": -1.708, "slab_gap_eV": 3.144, "highest_filled_state_shares": {"O": 0.95, "Si": 0.03, "Hf": 0.01, "Ta": 0.0, "Pa": 0.0}, "lowest_empty_state_shares": {"O": 0.11, "Si": 0.0, "Hf": 0.0, "Ta": 0.03, "Pa": 0.85}, "threshold_shift_V": 0.395, "largest_force_left_eV_per_angstrom": 0.096, "dopants": {"Pa": {"effective_coordination_number": 4.25, "oxygen_bond_angstrom": 2.107, "share_of_its_oxygens_on_Si": 0.33, "share_of_its_oxygens_on_Hf": 0.44}, "Ta": {"effective_coordination_number": 4.54, "oxygen_bond_angstrom": 1.916, "share_of_its_oxygens_on_Si": 0.3, "share_of_its_oxygens_on_Hf": 0.6}}, "Si_O_Si_bridges": 42, "oxygens_on_one_Si": 12, "O_O_bonds": 0}, "structure_from_the_learned_potentials": {"cell_angstrom": [10.5, 10.5, 28.0], "elements": "O Si O Si O O O Si Si Si Si O O O O O O O Si O O O O O O O O Si Si O O O Si Si Si Si O O O O O Si O Si Si O O Si O O O Si Si Si O O Si O O O O O O O O O O Si Si O O Si O O O O Hf O Hf O Hf O O O O O O O Hf O O O O Hf O Hf Hf Hf Hf Hf O O O O O O O O Hf Hf O O O O O O O O Hf Hf O O Hf O Hf O O Hf O Hf O Hf O O Hf O Hf O Hf Hf O Hf O O O O O O O O O O O O Ta Ta Pa Pa", "tags": "11100011011101111000110011011101001011001111000111100000000100000100000112211211111112122112122122112222121111211122211212222222211211212212112211111111111111", "positions_angstrom": [[5.348, 1.996, 12.164], [3.703, 2.3, 12.09], [6.698, 2.54, 9.979], [8.991, 2.382, 6.396], [5.299, 9.043, 7.295], [9.316, 6.219, 5.31], [2.99, 7.559, 11.19], [9.369, 1.844, 11.231], [4.609, 7.704, 7.878], [0.318, 4.545, 10.342], [6.682, 2.789, 11.587], [2.228, 10.169, 10.566], [9.418, 9.768, 7.657], [6.602, 7.698, 14.556], [7.044, 5.422, 9.733], [0.547, 5.158, 11.823], [3.998, 5.353, 9.791], [3.86, 3.095, 8.183], [1.38, 1.75, 6.755], [6.755, 5.609, 5.302], [3.45, 3.701, 12.868], [4.79, 7.796, 9.445], [10.026, 8.776, 5.309], [5.055, 3.831, 6.043], [8.193, 7.065, 16.633], [8.787, 0.971, 9.973], [8.08, 2.36, 7.75], [4.247, 6.777, 10.567], [8.173, 7.36, 15.024], [1.088, 6.489, 14.807], [10.437, 7.407, 7.507], [7.958, 9.272, 12.018], [5.292, 5.45, 5.976], [2.692, 6.386, 6.327], [2.693, 0.882, 9.54], [8.342, 5.941, 8.936], [5.471, 6.567, 11.62], [9.796, 5.549, 9.562], [0.071, 2.704, 6.668], [8.96, 0.892, 5.691], [1.716, 4.236, 9.57], [2.919, 9.146, 11.707], [9.929, 3.191, 10.54], [9.068, 8.154, 11.532], [9.948, 10.167, 6.159], [8.339, 5.241, 7.495], [8.464, 3.611, 5.477], [7.565, 1.517, 9.033], [8.025, 2.077, 12.184], [2.791, 1.247, 12.94], [4.933, 1.192, 16.772], [4.161, 2.634, 6.661], [5.199, 0.071, 7.81], [8.218, 5.172, 5.876], [0.951, 0.298, 6.156], [2.693, 2.35, 5.989], [10.4, 7.28, 5.877], [2.547, 5.174, 7.42], [3.906, 0.121, 8.788], [9.9, 8.586, 10.132], [8.208, 7.57, 8.776], [5.4, 6.366, 7.343], [3.919, 6.022, 5.293], [6.625, 0.3, 8.517], [1.715, 1.569, 8.318], [3.21, 2.091, 10.547], [4.995, 1.237, 6.684], [9.597, 8.398, 8.507], [3.162, 4.442, 8.748], [3.12, 7.67, 7.221], [1.366, 6.71, 5.475], [6.869, 5.801, 11.299], [4.175, 6.033, 14.564], [1.805, 9.658, 22.703], [1.806, 6.16, 22.708], [3.174, 7.74, 16.655], [4.202, 7.735, 18.522], [1.804, 2.658, 22.704], [1.304, 2.83, 17.01], [2.803, 4.572, 16.669], [3.979, 4.395, 18.48], [6.854, 0.608, 14.626], [0.25, 4.571, 16.939], [0.266, 6.168, 18.928], [2.789, 2.56, 18.386], [4.21, 4.41, 20.694], [8.377, 9.572, 18.158], [9.46, 4.416, 20.693], [2.956, 7.909, 22.279], [2.294, 2.502, 15.239], [0.327, 7.915, 16.898], [9.464, 7.908, 20.694], [0.611, 0.107, 14.611], [2.953, 0.908, 22.276], [6.731, 0.911, 20.89], [9.494, 4.557, 18.582], [0.37, 9.658, 21.174], [5.621, 6.16, 21.178], [4.227, 1.109, 18.573], [1.473, 6.314, 17.075], [9.457, 0.915, 20.691], [1.485, 4.41, 20.889], [9.496, 9.662, 22.642], [9.494, 2.662, 22.644], [5.356, 4.484, 17.034], [9.498, 6.16, 22.65], [7.967, 4.18, 17.271], [0.148, 3.334, 14.051], [0.548, 8.543, 14.296], [6.864, 5.858, 17.595], [6.735, 4.411, 20.888], [8.69, 5.979, 14.314], [4.543, 9.276, 14.584], [5.638, 7.521, 17.049], [4.206, 0.91, 20.694], [7.057, 6.16, 22.707], [4.247, 9.661, 22.651], [4.715, 9.655, 18.909], [3.798, 4.049, 14.84], [8.202, 0.91, 22.276], [5.388, 6.098, 19.083], [4.247, 6.157, 22.647], [8.206, 7.909, 22.278], [1.49, 7.909, 20.888], [2.953, 4.408, 22.278], [7.054, 2.662, 22.705], [6.737, 7.908, 20.89], [5.617, 2.661, 21.177], [7.056, 9.658, 22.704], [9.553, 0.665, 18.475], [0.039, 1.267, 12.171], [5.618, 9.659, 21.179], [0.206, 1.229, 16.965], [2.866, 6.171, 18.665], [0.368, 2.66, 21.175], [8.209, 6.201, 18.992], [8.204, 4.41, 22.277], [1.482, 0.909, 20.887], [10.436, 5.292, 13.673], [0.37, 6.161, 21.178], [5.537, 3.164, 14.808], [9.455, 7.994, 18.41], [4.212, 7.915, 20.697], [4.244, 2.659, 22.646], [9.066, 8.654, 14.749], [5.338, 2.689, 19.051], [7.799, 1.579, 17.751], [0.233, 9.601, 19.111], [10.459, 2.772, 19.002], [6.752, 4.348, 12.031], [8.154, 6.751, 11.58], [2.083, 9.022, 13.074], [4.518, 9.58, 11.955], [10.236, 7.816, 12.613], [4.69, 7.627, 15.369], [1.103, 1.628, 13.765], [6.643, 2.342, 16.353], [6.224, 9.862, 13.244]]}, "structure_after_r2SCAN": {"cell_angstrom": [10.5, 10.5, 28.0], "elements": "O Si O Si O O O Si Si Si Si O O O O O O O Si O O O O O O O O Si Si O O O Si Si Si Si O O O O O Si O Si Si O O Si O O O Si Si Si O O Si O O O O O O O O O O Si Si O O Si O O O O Hf O Hf O Hf O O O O O O O Hf O O O O Hf O Hf Hf Hf Hf Hf O O O O O O O O Hf Hf O O O O O O O O Hf Hf O O Hf O Hf O O Hf O Hf O Hf O O Hf O Hf O Hf Hf O Hf O O O O O O O O O O O O Ta Ta Pa Pa", "tags": "11100011011101111000110011011101001011001111000111100000000100000100000112211211111112122112122122112222121111211122211212222222211211212212112211111111111111", "positions_angstrom": [[5.378, 1.992, 12.075], [3.728, 2.313, 12.009], [6.715, 2.554, 9.938], [8.991, 2.382, 6.396], [5.299, 9.043, 7.295], [9.316, 6.219, 5.31], [2.968, 7.528, 11.142], [9.395, 1.878, 11.147], [4.609, 7.704, 7.878], [0.299, 4.54, 10.306], [6.71, 2.826, 11.533], [2.205, 10.145, 10.56], [9.418, 9.768, 7.657], [6.452, 7.881, 14.177], [7.036, 5.418, 9.711], [0.449, 5.018, 11.851], [4.023, 5.337, 9.775], [3.86, 3.095, 8.183], [1.38, 1.75, 6.755], [6.755, 5.609, 5.302], [3.443, 3.738, 12.709], [4.798, 7.795, 9.443], [10.026, 8.776, 5.309], [5.055, 3.831, 6.043], [7.954, 7.33, 16.312], [8.796, 0.947, 9.945], [8.08, 2.36, 7.75], [4.246, 6.761, 10.545], [8.004, 7.548, 14.692], [1.026, 6.542, 14.605], [10.437, 7.407, 7.507], [7.956, 9.319, 11.842], [5.292, 5.45, 5.976], [2.692, 6.386, 6.327], [2.679, 0.858, 9.525], [8.342, 5.941, 8.936], [5.462, 6.548, 11.596], [9.804, 5.593, 9.568], [0.071, 2.704, 6.668], [8.96, 0.892, 5.691], [1.722, 4.262, 9.585], [2.932, 9.111, 11.671], [9.898, 3.185, 10.36], [9.075, 8.178, 11.451], [9.948, 10.167, 6.159], [8.339, 5.241, 7.495], [8.464, 3.611, 5.477], [7.574, 1.508, 9.012], [8.064, 2.122, 12.114], [2.849, 1.237, 12.86], [4.849, 1.463, 16.407], [4.161, 2.634, 6.661], [5.199, 0.071, 7.81], [8.218, 5.172, 5.876], [0.951, 0.298, 6.156], [2.693, 2.35, 5.989], [10.4, 7.28, 5.877], [2.547, 5.174, 7.42], [3.906, 0.121, 8.788], [9.948, 8.601, 10.09], [8.208, 7.57, 8.776], [5.4, 6.366, 7.343], [3.919, 6.022, 5.293], [6.625, 0.3, 8.517], [1.715, 1.569, 8.318], [3.211, 2.082, 10.49], [4.995, 1.237, 6.684], [9.597, 8.398, 8.507], [3.162, 4.442, 8.748], [3.12, 7.67, 7.221], [1.366, 6.71, 5.475], [6.871, 5.825, 11.266], [4.053, 6.237, 14.236], [1.553, 9.889, 22.275], [1.554, 6.391, 22.279], [2.936, 8.035, 16.253], [3.982, 7.978, 18.114], [1.551, 2.889, 22.275], [1.013, 3.095, 16.534], [2.524, 4.819, 16.317], [3.721, 4.596, 18.095], [6.928, 0.803, 14.406], [-0.043, 4.857, 16.535], [0.001, 6.408, 18.53], [2.541, 2.777, 17.936], [3.958, 4.642, 20.266], [8.139, 9.808, 17.762], [9.207, 4.647, 20.264], [2.704, 8.14, 21.851], [2.392, 2.574, 15.067], [0.127, 8.139, 16.446], [9.211, 8.139, 20.266], [0.736, 0.119, 14.494], [2.7, 1.14, 21.848], [6.478, 1.142, 20.462], [9.224, 4.781, 18.172], [0.118, 9.889, 20.746], [5.368, 6.391, 20.75], [4.002, 1.362, 18.132], [1.258, 6.511, 16.766], [9.204, 1.146, 20.263], [1.233, 4.642, 20.461], [9.244, 9.893, 22.214], [9.242, 2.894, 22.215], [5.051, 4.686, 16.585], [9.246, 6.391, 22.221], [7.72, 4.422, 16.849], [0.167, 3.365, 14.252], [0.474, 8.594, 14.223], [6.609, 6.073, 17.184], [6.482, 4.643, 20.46], [8.563, 6.105, 14.143], [4.624, 9.662, 14.399], [5.386, 7.723, 16.617], [3.954, 1.141, 20.265], [6.805, 6.391, 22.278], [3.995, 9.892, 22.223], [4.492, 9.887, 18.484], [3.791, 4.272, 14.654], [7.949, 1.142, 21.847], [5.153, 6.314, 18.655], [3.995, 6.389, 22.219], [7.954, 8.14, 21.85], [1.238, 8.141, 20.459], [2.7, 4.639, 21.849], [6.802, 2.893, 22.276], [6.485, 8.14, 20.461], [5.364, 2.892, 20.749], [6.804, 9.89, 22.276], [9.334, 0.904, 18.075], [0.087, 1.412, 12.122], [5.366, 9.89, 20.75], [-0.101, 1.502, 16.51], [2.648, 6.421, 18.304], [0.115, 2.892, 20.746], [7.931, 6.402, 18.598], [7.952, 4.642, 21.849], [1.229, 1.14, 20.459], [10.32, 5.296, 13.665], [0.117, 6.392, 20.75], [5.565, 3.406, 14.453], [9.2, 8.229, 17.992], [3.96, 8.147, 20.268], [3.992, 2.891, 22.218], [8.93, 8.82, 14.425], [5.071, 2.952, 18.655], [7.606, 1.859, 17.516], [0.004, 9.816, 18.671], [10.244, 3.016, 18.571], [6.8, 4.369, 12.003], [8.15, 6.785, 11.518], [2.212, 8.926, 13.11], [4.539, 9.562, 11.812], [10.254, 7.836, 12.508], [4.431, 7.916, 14.98], [1.195, 1.664, 13.705], [6.607, 2.499, 15.94], [6.262, 10.035, 13.025]]}, "run_times": ["melt and quench of 2 cells with the learned potential PET-MAD, 64 runs (158 atoms): 1,996 to 6,061 s each on 4 vCPUs (AMD EPYC, Intel Xeon).", "r²SCAN relaxation, 128 runs (158 atoms): 222 to 3,724 s each on 16 vCPUs (AMD EPYC, Intel Xeon).", "HSE06 single point, 4 runs (158 atoms): 370 to 707 s each on 16 vCPUs (AMD EPYC, Intel Xeon)."]}